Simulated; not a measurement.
{"material": "WSSe on PtSSe", "family": "stacked monolayers of transition-metal dichalcogenides", "design": {"first": "PtSSe", "second": "WSSe"}, "what": "The band offsets of one monolayer on another. The barrier for an electron is the second sheet's conduction edge less the first's, and for a hole the first's valence edge less the second's. Where a sheet's two faces are of different elements, the one named last faces the other sheet. A polar sheet's free structure may be given either way up. No sheet's stability was tested. Structures are Cartesian, in Å.", "method": "Each free sheet is relaxed in r²SCAN+rVV10 within its structure type, after a rough relaxation in PBEsol. Its band edges against the vacuum are HSE06's, with r²SCAN's shift by spin–orbit coupling. A slightly strained common cell, relaxed in r²SCAN+rVV10, adds the dipole that joining makes. It stands for a twisted or incommensurate stack, on which the spacing and binding depend. The sheets' mixing of states and screening of each other are left out, as are excitons, and an alloy is one ordered cell. All is in VASP, without spin polarisation.", "check_against_measurements": {"summary": "Five measured barriers for electrons, all between dichalcogenides of Mo, W or Pt, were missed by 0.07 eV on average, and the difference between two that share a sheet by 0.13 eV, against 0.29 for predicting no change. Three are differences of excitons' energies that neglect their binding, so are probably too small (Baranowski 2017, Catanzaro 2023, Zhao 2024), one is converted from a valence offset (Li 2021, with Goryca 2019's gaps), and the only one from tunnelling spectra was missed by 0.26 eV (Zhang 2025). No polar sheet, no sheet of Zr, Hf or Pd, and no gap or binding energy was checked.", "properties": {"barrier for electrons": {"bar": "missed, with only five measured junctions and four independent changes, where it asks for six of each (their error in a change was 0.13 eV, against 0.29 for predicting none)", "least_change_taken_as_resolved": "0.3 eV"}}, "failed": {"barrier for holes": "an error in a change of 1.12 eV, against a bar of 0.35 and 1.07 for predicting no change, mostly through three doubtful measurements among nine"}}, "first": {"name": "PtSSe", "formula": "PtSeS", "structure_type": "octahedra, like CdI₂", "edges_against_the_facing_vacuum_eV": {"r2SCAN": {"valence": -5.9, "conduction": -4.115}, "HSE06": {"valence": -6.179, "conduction": -3.911}, "HSE06_with_spin_orbit_shift": {"valence": -6.042, "conduction": -3.931}}, "edges_in_this_cell's_zone": ["Γ", "0.45 Å⁻¹ from Γ"], "gap_eV": 2.111, "least_direct_gap_eV": 2.29, "vacuum_rise_from_far_to_facing_side_eV": -0.744, "before_relaxing": {"symbols": ["S", "Pt", "Se"], "cell": [[3.4463, 0.0, 0.0], [-1.72315, 2.984583, 0.0], [0.0, 0.0, 16.970596]], "positions": [[-0.0, 1.989722, 7.0], [0.0, 0.0, 8.359818], [1.72315, 0.994861, 9.970596]]}, "relaxed": {"symbols": ["S", "Pt", "Se"], "cell": [[3.606292, 0.0, 0.0], [-1.803146, 3.12314, 0.0], [0.0, 0.0, 16.576884]], "positions": [[-0.0, 2.082093, 7.0], [-0.0, 0.0, 8.224162], [1.803146, 1.041047, 9.576884]]}}, "second": {"name": "WSSe", "formula": "WSeS", "structure_type": "trigonal prisms, like MoS₂", "edges_against_the_facing_vacuum_eV": {"r2SCAN": {"valence": -5.272, "conduction": -3.432}, "HSE06": {"valence": -5.459, "conduction": -3.272}, "HSE06_with_spin_orbit_shift": {"valence": -5.229, "conduction": -3.325}}, "edges_in_this_cell's_zone": ["K", "K"], "gap_eV": 1.904, "least_direct_gap_eV": 1.904, "vacuum_rise_from_far_to_facing_side_eV": -0.709, "before_relaxing": {"symbols": ["S", "W", "Se"], "cell": [[3.1702, 0.0, 0.0], [-1.5851, 2.745474, 0.0], [0.0, 0.0, 17.387262]], "positions": [[0.0, 1.830316, 7.0], [0.0, 0.0, 8.583144], [0.0, 1.830316, 10.387262]]}, "relaxed": {"symbols": ["S", "W", "Se"], "cell": [[3.237731, 0.0, 0.0], [-1.618866, 2.803957, 0.0], [0.0, 0.0, 17.230382]], "positions": [[-0.0, 1.869305, 7.0], [-0.0, 0.0, 8.529773], [-0.0, 1.869305, 10.230382]]}}, "alignment": "type II, with electrons in PtSSe and holes in WSSe, 1.37 eV apart", "barriers_from_first_into_second_eV": {"electron": 0.536, "hole": -0.744}, "stack": {"principal_strains": [[0.009, 0.009], [-0.0088, -0.0088]], "spacing_A": 3.563, "rigid_binding_meV_per_A2": 16.16, "rise_of_second_sheet_by_the_dipole_eV": -0.069, "before_relaxing": {"symbols": ["S", "Pt", "Se", "S", "Pt", "Se", "S", "Pt", "Se", "S", "Pt", "Se", "S", "Pt", "Se", "S", "Pt", "Se", "S", "Pt", "Se", "S", "W", "Se", "S", "W", "Se", "S", "W", "Se", "S", "W", "Se", "S", "W", "Se", "S", "W", "Se", "S", "W", "Se", "S", "W", "Se", "S", "W", "Se"], "cell": [[9.627655, 0.0, 0.0], [-4.813827, 8.337794, 0.0], [0.0, 0.0, 23.083266]], "positions": [[4.126138, 0.794076, 7.0], [6.189207, 1.191113, 8.224162], [4.813827, 2.779265, 9.576884], [3.438449, 4.367416, 7.0], [5.501517, 4.764454, 8.224162], [4.126138, 6.352605, 9.576884], [0.68769, 1.985189, 7.0], [2.750759, 2.382227, 8.224162], [1.375379, 3.970378, 9.576884], [2.750759, 7.940756, 7.0], [0.0, 0.0, 8.224162], [8.252276, 1.588151, 9.576884], [1e-06, 5.558529, 7.0], [2.063069, 5.955567, 8.224162], [0.68769, 7.543718, 9.576884], [6.876897, 3.176303, 7.0], [-0.687689, 3.57334, 8.224162], [-2.063069, 5.161491, 9.576884], [-3.438447, 6.749643, 7.0], [-1.375379, 7.146681, 8.224162], [2.063069, 0.397038, 9.576884], [-1.294609, 4.802107, 16.083266], [-2.899218, 5.728529, 14.553493], [-1.294609, 4.802107, 12.852884], [1.91461, 4.802107, 16.083266], [0.31, 5.728529, 14.553493], [1.91461, 4.802107, 12.852884], [5.123828, 4.802107, 16.083266], [3.519219, 5.728529, 14.553493], [5.123828, 4.802107, 12.852884], [0.31, 2.022843, 16.083266], [-1.294609, 2.949265, 14.553493], [0.31, 2.022843, 12.852884], [3.519219, 2.022843, 16.083266], [1.914609, 2.949265, 14.553493], [3.519219, 2.022843, 12.852884], [6.728437, 2.022843, 16.083266], [5.123828, 2.949265, 14.553493], [6.728437, 2.022843, 12.852884], [-2.899218, 7.581372, 16.083266], [0.31, 0.17, 14.553493], [-2.899218, 7.581372, 12.852884], [0.310001, 7.581372, 16.083266], [3.519218, 0.17, 14.553493], [0.310001, 7.581372, 12.852884], [3.519219, 7.581372, 16.083266], [6.728437, 0.17, 14.553493], [3.519219, 7.581372, 12.852884]]}, "relaxed": {"symbols": ["S", "Pt", "Se", "S", "Pt", "Se", "S", "Pt", "Se", "S", "Pt", "Se", "S", "Pt", "Se", "S", "Pt", "Se", "S", "Pt", "Se", "S", "W", "Se", "S", "W", "Se", "S", "W", "Se", "S", "W", "Se", "S", "W", "Se", "S", "W", "Se", "S", "W", "Se", "S", "W", "Se", "S", "W", "Se"], "cell": [[9.627655, 0.0, 0.0], [-4.813827, 8.337794, 0.0], [0.0, 0.0, 23.363148]], "positions": [[4.126725, 0.793912, 7.000936], [6.189699, 1.191988, 8.21027], [4.815417, 2.780967, 9.548188], [3.43783, 4.366945, 7.0], [5.501012, 4.764283, 8.209012], [4.12643, 6.348582, 9.546664], [0.687651, 1.984767, 7.001937], [2.751327, 2.382167, 8.210559], [1.37349, 3.967881, 9.54372], [2.751371, 7.940808, 7.001515], [0.000222, -0.000226, 8.213807], [8.251759, 1.588552, 9.547304], [-0.00019, 5.55827, 7.001078], [2.063274, 5.954731, 8.209306], [0.690701, 7.542718, 9.538569], [6.87719, 3.176663, 7.000472], [-0.688079, 3.57332, 8.210814], [-2.067546, 5.16317, 9.542631], [-3.438876, 6.750055, 7.001165], [-1.375565, 7.146831, 8.209564], [2.06527, 0.400422, 9.545487], [-1.295128, 4.80073, 16.361764], [-2.89912, 5.727178, 14.820429], [-1.290512, 4.800445, 13.111632], [1.915689, 4.80236, 16.361333], [0.311331, 5.727995, 14.823802], [1.917521, 4.806275, 13.109316], [5.124414, 4.801225, 16.360519], [3.520939, 5.730016, 14.819951], [5.124866, 4.801597, 13.102935], [0.310094, 2.022511, 16.361074], [-1.294077, 2.947136, 14.819725], [0.311529, 2.023376, 13.104161], [3.519095, 2.023799, 16.360578], [1.913852, 2.949958, 14.819481], [3.516932, 2.02223, 13.105357], [6.727576, 2.023869, 16.360543], [5.123537, 2.949439, 14.818095], [6.726131, 2.023058, 13.104434], [-2.900231, 7.581201, 16.361146], [0.309793, 0.170404, 14.819228], [-2.89941, 7.577133, 13.107781], [0.309929, 7.581805, 16.363148], [3.516944, 0.170315, 14.822382], [0.307168, 7.581384, 13.116228], [3.519405, 7.582018, 16.361133], [6.728096, 0.171062, 14.821833], [3.51726, 7.583927, 13.106469]]}}, "run_times": ["r²SCAN+rVV10 relaxation of a free sheet in VASP, on 9×9 k-points (3 atoms): 334 s on 16 vCPUs (Intel Xeon).", "r²SCAN and HSE06 bands of a free sheet in VASP, on 18×18 k-points, 2 runs (3 atoms): 274 to 591 s each on 16 vCPUs (AMD EPYC).", "r²SCAN bands of a free sheet with spin–orbit coupling in VASP, on 36×36 k-points, 2 runs (3 atoms): 374 to 524 s each on 16 vCPUs (AMD EPYC, Intel Xeon).", "r²SCAN+rVV10 relaxation of a free sheet in VASP, on 10×10 k-points (3 atoms): 328 s on 16 vCPUs (Intel Xeon).", "r²SCAN+rVV10 search for the stack's spacing in VASP, on 3×3 k-points (48 atoms): 1,912 s on 16 vCPUs (Intel Xeon).", "r²SCAN+rVV10 relaxation of the stack in VASP, on 3×3 k-points (48 atoms): 2,399 s on 16 vCPUs (AMD EPYC).", "r²SCAN+rVV10 energy and dipole of the stack in VASP, on 3×3 k-points (48 atoms): 634 s on 16 vCPUs (AMD EPYC).", "r²SCAN+rVV10 energy and dipole of the stack's lower sheet in VASP, on 3×3 k-points (21 atoms): 287 s on 16 vCPUs (Intel Xeon).", "r²SCAN+rVV10 energy and dipole of the stack's upper sheet in VASP, on 3×3 k-points (27 atoms): 750 s on 16 vCPUs (Intel Xeon)."]}